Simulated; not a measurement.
{"material": "amorphous Zr₀.₈Mg₀.₂O₁.₈ on monolayer MoS₂", "family": "amorphous insulators on monolayer channels", "design": {"channel": "MoS2", "host": "Zr", "guest": "Mg", "share": 0.2, "nitrogen": 0}, "what": "one periodic stack of amorphous Zr₀.₈Mg₀.₂O₁.₈ and monolayer MoS₂, with two interfaces", "formula": "Mg8Mo12Zr32H8O76S24", "method": "A stack is periodic, with one perfect trigonal prismatic sheet of 12 formula units between the two faces of a film of the insulator. The film was melted and quenched alone by the learned potential PET-MAD, with every mass set to 25 u, and four hydrogens on each face, which extra anions balance (two H₂O in an oxide). Restraints kept it within 21 Å, the anions apart, and each hydrogen on an anion near its face. That potential, with D3's dispersion, laid the sheet on the film and set the stack's height. Then r²SCAN+rVV10 relaxed its atoms for up to about eight steps at Γ, and r²SCAN at one other k-point lined up the sheet and the film's middle by the potentials at their atoms. The insulator's edges are medians over 6 cells of the glass alone, which PET-MAD quenched and r²SCAN relaxed. They are from PBE0 with 1/ε∞ of exact exchange, in one snapshot of PET-MAD's zero-point and 300 K vibrations. The sheet is cut from the 2H crystal, as r²SCAN+rVV10 relaxes that. Its edges are the free sheet's in HSE06, each moved as spin–orbit coupling moves r²SCAN's. The code is our DFT code, but for the crystal, the spin–orbit shifts and the glass's ε∞, which are VASP's.", "check_against_measurements": {"summary": "This method failed its check, against 20 barriers for holes by photoemission on MoS₂ and WS₂ of one or more layers. A change of insulator was 1.31 eV off (root mean square), where 0.5 was allowed and predicting no change gives 1.28. The values were 1.0 eV off, and the worst, one each of TiO₂ and ZnO, 2.5 eV. Three changes of channel on silica were 0.95 eV off, against 0.57. Six conduction edges by internal photoemission were from 0.4 eV too low to 1.4 eV too high. These figures are from before hydrogen was tethered to the anions in the melt. The channel's gap, which the barrier for electrons subtracts, is unchecked, as are the density, the permittivity and the bonds.", "properties": {}}, "caveats": ["The barriers rest on the dipoles of the film's faces, which the potential and the assumed amount of hydrogen set, and the standard errors leave that out. The potential feels no long-range field, and nothing keeps a film unpolarised. So a stack's barriers are for the film's middle, between faces whose own can differ by 2 eV. An insulator that is grown on a sheet may meet it quite differently, and its screening of the sheet's gap isn't included.", "A stack has a gap if r²SCAN gives it over 0.3 eV at its one k-point. The others are averaged in, and the mean is unsound if they are the majority.", "By our own rule, a cell is partly crystallised if its cations' strongest Bragg peak is over half a perfect crystal's. Glassy ones have 0.15 to 0.4 of it, and some lie between.", "The hybrid's gaps of these glasses can miss those of real films by about 2 eV either way. Silica's is 9.9 eV against a measured 8.9 (Afanas'ev and Stesmans, 2000).", "The quick quench leaves defects in some films, such as molecules of water, or silicon with under four anions."], "against_photoemission": "This very pair wasn't compared. In the check's ZrO₂ on monolayer MoS₂, the barrier for holes is 1.51 eV below one group's measured value. In the check's ZrO₂ on multilayer MoS₂, the barrier for holes is 0.23 eV above one group's measured value. Those two groups' measurements conflict by about 1.7 eV, once the calculated change with thickness is allowed for. This design may miss by another amount.", "this_stack": {"electron_barrier_ev": 2.281, "hole_barrier_ev": 1.508, "r2scan_gap_at_one_k_point_ev": 2.097}, "mean_of_all_stacks": {"electron_barrier_ev": 2.257, "hole_barrier_ev": 1.531, "percent_with_a_gap": 100.0}, "partly_crystallised": false, "strongest_bragg_peak_of_the_cations": 0.333, "closest_pair_across_without_hydrogen": {"atoms": "S–O", "angstrom": 2.8}, "hydrogens_on_no_anion": 0, "oxygens_with_two_or_more_hydrogens": 0, "quench_ps": 13.8, "structure_from_learned_potential": {"lattice_angstrom": [[11.0, 0.0, 0.0], [-5.5, 9.526, 0.0], [0.0, 0.0, 24.009]], "sites_fractional": [["Mo", 0.1671, 0.6757, 0.0699], ["S", 0.8367, 0.3434, 0.0049], ["S", 0.8354, 0.3437, 0.1346], ["Mo", 0.3345, 0.0099, 0.0696], ["S", 0.0024, 0.6753, 0.0042], ["S", 0.0013, 0.6776, 0.1339], ["Mo", 0.1682, 0.1759, 0.07], ["S", 0.8354, 0.8439, 0.0034], ["S", 0.8368, 0.8451, 0.1319], ["Mo", 0.3342, 0.5101, 0.0699], ["S", 0.0035, 0.1782, 0.0047], ["S", 0.0006, 0.1754, 0.1341], ["Mo", 0.5011, 0.8436, 0.0683], ["S", 0.1682, 0.5096, 0.0052], ["S", 0.1681, 0.5102, 0.1349], ["Mo", 0.5037, 0.3439, 0.0702], ["S", 0.1693, 0.0111, 0.0042], ["S", 0.1658, 0.0072, 0.1336], ["Mo", 0.6683, 0.677, 0.0682], ["S", 0.3365, 0.3441, 0.0063], ["S", 0.3367, 0.3437, 0.1355], ["Mo", 0.8355, 0.0108, 0.0684], ["S", 0.4996, 0.675, 0.0039], ["S", 0.5005, 0.6784, 0.1323], ["Mo", 0.6698, 0.1769, 0.0694], ["S", 0.3321, 0.8427, 0.005], ["S", 0.3356, 0.8437, 0.1341], ["Mo", 0.8366, 0.5101, 0.0693], ["S", 0.5027, 0.1772, 0.005], ["S", 0.5028, 0.1764, 0.1345], ["Mo", 0.002, 0.8423, 0.0681], ["S", 0.6698, 0.5094, 0.0046], ["S", 0.6706, 0.5125, 0.1337], ["Mo", 0.0021, 0.3434, 0.07], ["S", 0.6689, 0.0112, 0.0039], ["S", 0.6685, 0.009, 0.1335], ["Zr", 0.6289, 0.6641, 0.3079], ["O", 0.8642, 0.6112, 0.8504], ["O", 0.9687, 0.8792, 0.573], ["Zr", 0.2004, 0.9881, 0.7406], ["O", 0.3065, 0.1022, 0.2458], ["Zr", 0.315, 0.3411, 0.5156], ["Zr", 0.5758, 0.2641, 0.714], ["Zr", 0.0753, 0.6093, 0.3304], ["O", 0.3263, 0.7852, 0.4734], ["O", 0.4149, 0.5199, 0.4259], ["O", 0.1977, 0.8977, 0.6623], ["Zr", 0.7353, 0.0618, 0.484], ["O", 0.6303, 0.0237, 0.7979], ["Zr", 0.6364, 0.1065, 0.6129], ["O", 0.9847, 0.9194, 0.4381], ["O", 0.7904, 0.6362, 0.4632], ["O", 0.2101, 0.6299, 0.6939], ["O", 0.7145, 0.1626, 0.3359], ["O", 0.5904, 0.9654, 0.4184], ["O", 0.3609, 0.6749, 0.5753], ["O", 0.6407, 0.6841, 0.2281], ["O", 0.5209, 0.3951, 0.8838], ["Mg", 0.2759, 0.5366, 0.6372], ["O", 0.3691, 0.1557, 0.693], ["O", 0.867, 0.0827, 0.4019], ["O", 0.6259, 0.1027, 0.6979], ["Zr", 0.7011, 0.4224, 0.8384], ["Mg", 0.7615, 0.4444, 0.3225], ["O", 0.7597, 0.3532, 0.7637], ["O", 0.064, 0.4822, 0.5983], ["O", 0.1878, 0.4189, 0.5216], ["O", 0.7152, 0.6847, 0.6], ["O", 0.4002, 0.2042, 0.3453], ["Zr", 0.1214, 0.7015, 0.6382], ["O", 0.1871, 0.1551, 0.776], ["O", 0.9938, 0.5354, 0.4897], ["O", 0.458, 0.1035, 0.4645], ["O", 0.6877, 0.7718, 0.3889], ["O", 0.4359, 0.0548, 0.6001], ["Mg", 0.3958, 0.8194, 0.3976], ["O", 0.0274, 0.34, 0.7802], ["O", 0.4095, 0.2977, 0.5843], ["Zr", 0.1916, 0.612, 0.5162], ["O", 0.9184, 0.6288, 0.6294], ["O", 0.0046, 0.8216, 0.7482], ["Zr", 0.7988, 0.4507, 0.4598], ["O", 0.1986, 0.3799, 0.6892], ["O", 0.6705, 0.3137, 0.6338], ["O", 0.6499, 0.3728, 0.3959], ["Zr", 0.5694, 0.7523, 0.5831], ["O", 0.3196, 0.9492, 0.7896], ["O", 0.3906, 0.9641, 0.3522], ["O", 0.7593, 0.2405, 0.4474], ["O", 0.2538, 0.6588, 0.8178], ["O", 0.9202, 0.4726, 0.3781], ["Zr", 0.3723, 0.9552, 0.5228], ["O", 0.9256, 0.1079, 0.5144], ["Zr", 0.811, 0.2213, 0.8004], ["Zr", 0.5511, 0.6038, 0.7272], ["O", 0.2362, 0.0263, 0.5362], ["Zr", 0.349, 0.3084, 0.8219], ["O", 0.6219, 0.3736, 0.2644], ["Zr", 0.0507, 0.0138, 0.5121], ["Zr", 0.7075, 0.9773, 0.3498], ["O", 0.5853, 0.4506, 0.69], ["O", 0.5751, 0.9782, 0.54], ["O", 0.0821, 0.7942, 0.3329], ["O", 0.6446, 0.9174, 0.6373], ["Zr", 0.4225, 0.8527, 0.8136], ["Zr", 0.6767, 0.9447, 0.7242], ["O", 0.7459, 0.7892, 0.7178], ["O", 0.501, 0.7652, 0.752], ["O", 0.6589, 0.5699, 0.7888], ["O", 0.4776, 0.8579, 0.892], ["O", 0.8663, 0.0798, 0.7554], ["O", 0.7891, 0.6385, 0.3306], ["Zr", 0.4323, 0.3032, 0.2713], ["O", 0.9299, 0.5017, 0.2697], ["O", 0.5013, 0.7721, 0.3261], ["O", 0.9284, 0.1836, 0.6482], ["O", 0.8043, 0.2325, 0.5593], ["Zr", 0.5968, 0.4659, 0.6042], ["Zr", 0.8444, 0.7464, 0.8014], ["O", 0.7702, 0.2942, 0.8675], ["Zr", 0.2495, 0.0068, 0.3174], ["Mg", 0.0748, 0.1473, 0.3985], ["O", 0.4271, 0.4783, 0.304], ["O", 0.1033, 0.3289, 0.3698], ["O", 0.805, 0.8912, 0.3037], ["Zr", 0.0534, 0.1906, 0.7136], ["O", 0.7381, 0.4645, 0.5428], ["O", 0.6658, 0.819, 0.5046], ["O", 0.0881, 0.0343, 0.339], ["Mg", 0.9011, 0.8192, 0.6549], ["Zr", 0.5509, 0.1576, 0.3917], ["O", 0.085, 0.0461, 0.6735], ["O", 0.1518, 0.1938, 0.5733], ["O", 0.3698, 0.4778, 0.7804], ["Zr", 0.9182, 0.8409, 0.3616], ["Zr", 0.2884, 0.492, 0.3606], ["O", 0.227, 0.2549, 0.8883], ["Zr", 0.0065, 0.2677, 0.5761], ["Zr", 0.6173, 0.6511, 0.4589], ["Mg", 0.8558, 0.4298, 0.5957], ["O", 0.182, 0.7662, 0.5605], ["Zr", 0.2047, 0.516, 0.7616], ["Mg", 0.8987, 0.2795, 0.3821], ["O", 0.5107, 0.53, 0.5303], ["O", 0.2311, 0.6325, 0.3832], ["O", 0.4775, 0.59, 0.6471], ["Mg", 0.8616, 0.6831, 0.549], ["Zr", 0.2618, 0.0978, 0.6179], ["O", 0.2176, 0.5693, 0.284], ["O", 0.8245, 0.881, 0.8486], ["O", 0.2065, 0.1983, 0.4599], ["O", 0.5032, 0.2764, 0.7931], ["H", 0.9165, 0.4895, 0.2301], ["H", 0.4439, 0.7663, 0.2945], ["H", 0.1955, 0.5288, 0.2472], ["H", 0.7185, 0.7599, 0.2087], ["H", 0.5093, 0.4172, 0.9215], ["H", 0.7639, 0.8785, 0.8779], ["H", 0.4176, 0.7824, 0.9165], ["H", 0.1307, 0.1824, 0.8917]]}, "structure_after_r2scan": {"lattice_angstrom": [[11.0, 0.0, 0.0], [-5.5, 9.526, 0.0], [0.0, 0.0, 24.009]], "sites_fractional": [["Mo", 0.1788, 0.7029, 0.0677], ["S", 0.8461, 0.3694, 0.0024], ["S", 0.8458, 0.3695, 0.1325], ["Mo", 0.3449, 0.0363, 0.0675], ["S", 0.013, 0.7023, 0.0019], ["S", 0.0124, 0.7036, 0.1324], ["Mo", 0.1788, 0.2021, 0.0676], ["S", 0.8448, 0.8691, 0.0018], ["S", 0.8464, 0.8704, 0.1312], ["Mo", 0.3455, 0.5359, 0.0683], ["S", 0.0129, 0.2032, 0.0022], ["S", 0.0117, 0.2021, 0.1324], ["Mo", 0.5117, 0.8698, 0.0667], ["S", 0.1797, 0.5362, 0.0027], ["S", 0.1781, 0.5358, 0.133], ["Mo", 0.5136, 0.3694, 0.0682], ["S", 0.1792, 0.0368, 0.0017], ["S", 0.177, 0.0344, 0.1319], ["Mo", 0.6783, 0.7024, 0.0673], ["S", 0.3469, 0.3703, 0.0039], ["S", 0.3463, 0.3682, 0.1339], ["Mo", 0.8453, 0.0366, 0.0669], ["S", 0.5109, 0.7009, 0.0026], ["S", 0.5112, 0.7043, 0.1316], ["Mo", 0.6791, 0.2026, 0.0674], ["S", 0.344, 0.8697, 0.0025], ["S", 0.3458, 0.8701, 0.1326], ["Mo", 0.8465, 0.5363, 0.0673], ["S", 0.5126, 0.203, 0.0025], ["S", 0.5123, 0.2017, 0.1327], ["Mo", 0.0125, 0.8692, 0.0665], ["S", 0.6796, 0.5361, 0.0026], ["S", 0.6807, 0.5368, 0.1323], ["Mo", 0.0124, 0.3693, 0.0675], ["S", 0.6786, 0.0366, 0.0017], ["S", 0.6786, 0.0354, 0.1322], ["Zr", 0.6273, 0.6591, 0.3077], ["O", 0.8537, 0.6041, 0.8561], ["O", 0.9681, 0.8712, 0.5739], ["Zr", 0.1983, 0.9797, 0.7432], ["O", 0.3021, 0.0953, 0.2467], ["Zr", 0.3103, 0.3272, 0.5192], ["Zr", 0.5734, 0.2575, 0.7145], ["Zr", 0.0689, 0.6009, 0.3298], ["O", 0.3232, 0.7743, 0.4742], ["O", 0.4209, 0.5303, 0.4195], ["O", 0.1904, 0.8855, 0.6651], ["Zr", 0.7323, 0.0526, 0.4846], ["O", 0.6296, 0.0165, 0.7987], ["Zr", 0.6326, 0.0975, 0.6137], ["O", 0.9828, 0.9055, 0.4402], ["O", 0.7869, 0.6271, 0.4624], ["O", 0.2071, 0.623, 0.6943], ["O", 0.7128, 0.1557, 0.337], ["O", 0.5887, 0.9561, 0.4184], ["O", 0.3566, 0.6701, 0.5766], ["O", 0.6466, 0.6887, 0.2279], ["O", 0.5178, 0.3865, 0.8848], ["Mg", 0.2734, 0.5289, 0.6376], ["O", 0.3669, 0.1463, 0.6941], ["O", 0.867, 0.0762, 0.4032], ["O", 0.6274, 0.0979, 0.6992], ["Zr", 0.6976, 0.4138, 0.8398], ["Mg", 0.7558, 0.4351, 0.3225], ["O", 0.7571, 0.3472, 0.7648], ["O", 0.0601, 0.4742, 0.5992], ["O", 0.187, 0.4108, 0.5242], ["O", 0.7113, 0.6773, 0.5989], ["O", 0.3962, 0.1953, 0.3468], ["Zr", 0.1159, 0.6915, 0.6384], ["O", 0.1877, 0.151, 0.7773], ["O", 0.9897, 0.5215, 0.4895], ["O", 0.4574, 0.0921, 0.4658], ["O", 0.6917, 0.7679, 0.3887], ["O", 0.43, 0.0407, 0.6021], ["Mg", 0.3933, 0.8098, 0.3985], ["O", 0.0254, 0.3336, 0.7806], ["O", 0.407, 0.2875, 0.587], ["Zr", 0.1864, 0.6014, 0.5169], ["O", 0.9128, 0.6193, 0.63], ["O", 0.0056, 0.8198, 0.7581], ["Zr", 0.7945, 0.4412, 0.4595], ["O", 0.1968, 0.3728, 0.69], ["O", 0.6654, 0.3038, 0.6338], ["O", 0.6447, 0.362, 0.396], ["Zr", 0.5646, 0.7465, 0.5833], ["O", 0.3223, 0.9444, 0.7912], ["O", 0.3877, 0.9555, 0.3532], ["O", 0.7565, 0.2316, 0.4485], ["O", 0.2539, 0.6514, 0.8186], ["O", 0.9157, 0.4649, 0.3784], ["Zr", 0.3681, 0.9441, 0.5242], ["O", 0.9218, 0.0977, 0.5158], ["Zr", 0.809, 0.2143, 0.8006], ["Zr", 0.5507, 0.5969, 0.7268], ["O", 0.2359, 0.0214, 0.5367], ["Zr", 0.3483, 0.3051, 0.8223], ["O", 0.6178, 0.3636, 0.2636], ["Zr", 0.0483, 0.0055, 0.5124], ["Zr", 0.708, 0.971, 0.3501], ["O", 0.5837, 0.4438, 0.6897], ["O", 0.572, 0.9679, 0.5411], ["O", 0.0781, 0.7861, 0.3333], ["O", 0.6428, 0.9102, 0.638], ["Zr", 0.4228, 0.8442, 0.8138], ["Zr", 0.677, 0.9386, 0.7247], ["O", 0.7446, 0.7826, 0.7178], ["O", 0.5008, 0.7597, 0.7518], ["O", 0.6585, 0.562, 0.7884], ["O", 0.4849, 0.8408, 0.8915], ["O", 0.8657, 0.0722, 0.757], ["O", 0.7841, 0.6294, 0.3303], ["Zr", 0.429, 0.2944, 0.2734], ["O", 0.9252, 0.4945, 0.2689], ["O", 0.4991, 0.7654, 0.3262], ["O", 0.9268, 0.1739, 0.6495], ["O", 0.8011, 0.2236, 0.5608], ["Zr", 0.5941, 0.4574, 0.604], ["Zr", 0.8374, 0.7401, 0.8065], ["O", 0.7688, 0.2875, 0.8681], ["Zr", 0.2457, 0.9976, 0.3181], ["Mg", 0.0753, 0.1452, 0.398], ["O", 0.4255, 0.4734, 0.301], ["O", 0.1022, 0.3246, 0.3683], ["O", 0.8039, 0.8854, 0.3043], ["Zr", 0.0525, 0.1832, 0.7152], ["O", 0.7354, 0.4569, 0.5428], ["O", 0.6625, 0.8106, 0.5049], ["O", 0.0856, 0.0258, 0.341], ["Mg", 0.8889, 0.8086, 0.6525], ["Zr", 0.5479, 0.1462, 0.3925], ["O", 0.083, 0.0373, 0.6758], ["O", 0.1481, 0.1844, 0.5756], ["O", 0.3701, 0.4734, 0.7797], ["Zr", 0.9155, 0.8325, 0.3632], ["Zr", 0.2863, 0.4899, 0.3571], ["O", 0.2255, 0.2616, 0.8889], ["Zr", 0.0029, 0.2582, 0.5773], ["Zr", 0.6145, 0.6445, 0.4585], ["Mg", 0.8516, 0.4202, 0.5958], ["O", 0.1743, 0.7565, 0.5602], ["Zr", 0.2024, 0.5094, 0.7615], ["Mg", 0.8966, 0.2726, 0.3828], ["O", 0.5041, 0.5177, 0.5286], ["O", 0.2256, 0.6265, 0.3819], ["O", 0.4753, 0.5836, 0.647], ["Mg", 0.8601, 0.6758, 0.5483], ["Zr", 0.2564, 0.085, 0.6199], ["O", 0.2142, 0.5647, 0.2823], ["O", 0.7976, 0.8656, 0.8513], ["O", 0.2004, 0.1908, 0.4613], ["O", 0.5012, 0.2705, 0.7938], ["H", 0.9037, 0.4623, 0.2311], ["H", 0.4428, 0.7633, 0.2947], ["H", 0.1927, 0.5246, 0.2454], ["H", 0.7281, 0.77, 0.2128], ["H", 0.5074, 0.4176, 0.9211], ["H", 0.726, 0.8662, 0.8742], ["H", 0.4215, 0.7595, 0.913], ["H", 0.1257, 0.1991, 0.8899]]}, "definitions": "The barrier for holes is the channel's valence edge less the insulator's, and that for electrons is the insulator's conduction edge less the channel's. By our own rule, the glass's valence edge passes over one filled level for every 20 anions, which in oxides usually puts it 0.2 to 0.7 eV under the highest, and with nitrogen can put it further. Its conduction edge passes over up to as many empty levels that are spread over fewer than ten atoms.", "run_times": ["r²SCAN and HSE06 on the channel in our DFT code, 2 runs (3 to 12 atoms): 8 to 30 s each on 16 vCPUs (AMD EPYC, Intel Xeon).", "melt, quench and vibrations of the glass with PET-MAD, 6 runs (98 atoms): 1,348 to 2,539 s each on 4 vCPUs (AMD EPYC).", "r²SCAN relaxation of the glass in our DFT code, 6 runs (98 atoms): 128 to 372 s each on 16 vCPUs (AMD EPYC, Intel Xeon).", "levels of the glass in our DFT code, once with HSE06 and twice with dielectric-dependent PBE0, 6 runs (98 atoms): 221 to 658 s each on 16 vCPUs (AMD EPYC, Intel Xeon).", "melt and quench of the film with PET-MAD, 16 runs (124 atoms): 1,217 to 3,455 s each on 4 vCPUs (AMD EPYC, Intel Xeon).", "relaxation of the sheet on the film with PET-MAD and D3, 16 runs (160 atoms): 345 to 771 s each on 4 vCPUs (AMD EPYC, Intel Xeon).", "r²SCAN+rVV10 relaxation of the stack in our DFT code, 16 runs (160 atoms): 58 to 186 s each on 16 vCPUs (AMD EPYC, Intel Xeon)."]}